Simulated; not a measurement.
{"formula": "Cr2Fe3Al3", "space_group": "Immm", "property": "electric field gradients and quadrupole couplings", "method": {"name": "r²SCAN", "program": "dft", "known_error": "In our tests on 74 crystals, none a known magnet or with a U, 83 quadrupole couplings lay typically 10% from the measured ones, but small ones can be far off, and in four salts with nearly degenerate d orbitals Fe's Mössbauer splittings were mostly 1.6 to 3 times too large."}, "notes": ["The gradients are for atoms at rest. Vzz is the tensor's principal value of largest size. A coupling is the size of eQVzz/h, for the isotope's tabulated quadrupole moment Q (Stone, IAEA, INDC(NDS)-0833, 2021). A site's number counts its element's sites in the structure's order.", "The gradients are those of the magnetic state, whose order, uneven filling of the orbitals or slight distortion can give a site a gradient or an asymmetry that the structure's symmetry forbids. Where it makes a site's atoms differ, the largest is given. An NQR line leaves out the hyperfine field of that order, which would split it.", "The remaining notes are on the crystal's structure and ground state.", "r²SCAN puts the magnetic metals Cr, Fe and Co too low in energy beside many of their compounds, so one that has been made can seem unstable, most of all where that element is among its competing phases.", "r²SCAN can give a metal moments that are too large, or that the real one lacks, and can choose the wrong order."], "caution": "Some of these results are doubtful; see the notes after them.", "values": {"sites": {"Cr": {"Vzz_1e21_V_per_m2": 1.07, "asymmetry": 0.51, "isotope": "53Cr", "quadrupole_coupling_size_MHz": 3.89, "highest_NQR_line_MHz": 2.03}, "Fe1": {"Vzz_1e21_V_per_m2": 1.82, "asymmetry": 0.01}, "Fe2": {"Vzz_1e21_V_per_m2": -2.6, "asymmetry": 0.56}, "Al1": {"Vzz_1e21_V_per_m2": -0.48, "asymmetry": 0.2, "Vzz_axis": "along b", "isotope": "27Al", "quadrupole_coupling_size_MHz": 1.7, "highest_NQR_line_MHz": 0.505}, "Al2": {"Vzz_1e21_V_per_m2": -0.37, "asymmetry": 0.2, "Vzz_axis": "along b", "isotope": "27Al", "quadrupole_coupling_size_MHz": 1.3, "highest_NQR_line_MHz": 0.386}}}, "structure": {"cell": {"a": 2.882, "b": 4.065, "c": 16.775}, "sites": [["Cr", "4i", 0, 0, 0.2544], ["Fe", "2a", 0, 0, 0], ["Fe", "4j", 0.5, 0, 0.373], ["Al", "2c", 0.5, 0.5, 0], ["Al", "4j", 0.5, 0, 0.1217]], "relaxed_in": "r²SCAN", "starting_structure": "a calculated one from the Alexandria database"}, "ground_state": {"method": "r²SCAN", "program": "dft", "energy_above_hull_meV_per_atom": 142, "magnetic_order": "antiferromagnetic"}, "notes_on_the_results": {"notes": ["By Löwdin's projections, Al1's p orbital along the axis of Vzz holds 0.83 electrons, and the two across it 0.84 each on average; Al2's p orbital along the axis of Vzz holds 0.85 electrons, and the two across it 0.84 each on average. These counts move charge from anions to cations, so they compare only between sites with like neighbours, and to about 0.03 electron. In our tests an imbalance of under 0.2 electron followed the gradient poorly.", "At Cr, Fe1 and Fe2, a coarser mesh of k-points may change the gradient by up to a quarter, or by 0.04 × 10²¹ V/m² where it is small."]}, "run_times": {"this_property": ["r²SCAN single point with electric field gradients, 2 runs (16 atoms, spin-polarised): 69 s (432 k-points) and 2.2 min (972 k-points) on 16 vCPUs (AMD EPYC).", "r²SCAN single point (16 atoms, 480 k-points, spin-polarised): 1.7 min on 16 vCPUs (AMD EPYC).", "Together these used 81 vCPU-minutes."]}}